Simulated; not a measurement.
{"formula": "Cr3Ga", "space_group": "Pm-3n", "property": "relaxed structure and ground state", "method": {"name": "rev-vdW-DF2", "program": "VASP 6.6.1", "in_general": "The crystal is relaxed with density functional theory in VASP, a plane-wave PAW code, using rev-vdW-DF2, a nonlocal van der Waals functional, with spin. DFT starts from a learned potential's guess (PET-MAD or PET-OMat) where that lies near the starting structure, and from the starting structure too where the guess goes far. A few collinear magnetic orders are tried wherever a moment survives, and the relaxation keeps the starting symmetry unless such an order lowers it. All this is at 0 K, for perfectly ordered crystals, without zero-point energy, spin–orbit coupling or a Hubbard U. VASP gives the energies, forces and stresses, and our own optimiser moves the atoms and the cell, with the stress corrected for the finite cutoff."}, "values": {"volume_Å3_per_atom": 11.89, "density_g_per_cm3": 7.88, "formation_energy_eV_per_atom": -0.039, "band_gap_eV": 0.0, "magnetic_order": "none"}, "structure": {"cell": {"a": 4.564}, "sites": [["Cr", "6c", 0.25, 0, 0.5], ["Ga", "2a", 0, 0, 0]], "relaxed_in": "rev-vdW-DF2", "starting_structure": "a measured one from the Crystallography Open Database", "before_relaxation": {"space_group": "Pm-3n", "cell": {"a": 4.652}, "sites": [["Cr", "6c", 0.25, 0, 0.5], ["Ga", "2a", 0, 0, 0]]}}, "measured": ["Measured at an unlisted temperature: a = 4.652 Å (Girgis, Journal of the Less-Common Metals 65, 1, 1979; COD 1524415). The relaxed volume is 5.6% smaller."], "notes_on_the_results": {"notes": ["Relaxed Cr₃Ga: space group Pm-3n, 8 atoms in the primitive cell, 11.89 Å³ per atom, 7.88 g/cm³", "Neighbours: Cr has 10 Cr (2 at 2.28 and 8 at 2.80 Å) and 4 Ga at 2.55 Å. Ga has 12 Cr at 2.55 Å [icosahedron]. The shortest Ga–Ga distance is 3.95 Å.", "Formation energy: −0.039 eV per atom, from antiferromagnetic bcc Cr (space group Im-3m) and α-Ga (space group Cmce).", "Magnetism: no moments. No lower state came from starting with parallel or opposed spins.", "Band gap (rev-vdW-DF2): none, so it is a metal. The density of states at the Fermi level, averaged over about 0.1 eV, is 0.69 per eV per atom."]}, "run_times": {"this_calculation": ["VASP, rev-vdW-DF2 single point, 10 runs (8 atoms): from 36 s (256 k-points, light settings) to 2.7 min (256 k-points, spin-polarised, light settings) on 16 vCPUs, summing to 14 min.", "VASP, rev-vdW-DF2 single point, 7 runs (16 atoms, 128 k-points, spin-polarised, light settings): 2.8 to 9.3 min each on 32 vCPUs (AMD EPYC), summing to 39 min.", "The learned potential PET-OMat, finite-difference Hessian to precondition DFT's relaxation, 3 runs: from 7 s to 8 s (both of those: 16 atoms) on 4 vCPUs (Intel Xeon), summing to 23 s.", "VASP, rev-vdW-DF2 relaxation (8 atoms, 256 k-points, 3 steps): 2.2 min on 16 vCPUs (AMD EPYC).", "VASP, rev-vdW-DF2 relaxation, 2 runs (16 atoms, 175 k-points, spin-polarised): 32 min (8 steps) and 69 min (7 steps) on 32 vCPUs (AMD EPYC).", "VASP, rev-vdW-DF2 single point with band energies (8 atoms, 500 k-points, bands at 55 k-points): 90 s on 16 vCPUs (Intel Xeon).", "Together these used 79 vCPU-hours."]}}